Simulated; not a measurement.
{"material": "amorphous Al₅₉Si₃₃La₈ oxide", "family": "silicate glasses and oxynitrides", "design": {"base": "Al", "second": "La", "second_percent": 8, "third": "Si", "third_percent": 33, "fourth": null, "fourth_percent": 0, "nitrogen": 0}, "nominal_atomic_percent": {"Al": 22.14, "La": 3.0, "O": 62.48, "Si": 12.38}, "method": "One cell of this glass, which learned potentials quenched from the melt and DFT then relaxed. One cell's values scatter about the glass's. Springs kept the hot anions from pairing. So fast a quench leaves more disorder than a real glass has, and the composition may really crystallise or unmix. VASP then calculated the cells in r²SCAN+rVV10 at one k-point, without spin. A cell counts as relaxed if no force is over 0.15 eV/Å. A learned potential proposes how the ions follow a strain or a field, and directions in which it slides are pinned. That can leave one cell's modulus a fifth too high. The moduli are Voigt's averages, an upper bound. Neighbours are counted within 1.32 times the cation's usual distance to its three nearest anions, and their means are over the cations. The mean bond length averages each kind of bond's median. The formation energy is from the elements' crystals and molecules, whose runs had their own cutoff and k-meshes, with no correction. The electrons' responses are plain r²SCAN's. The spectrum is of independent electrons on a finer mesh, with the empty bands raised by HSE06's shift. Tauc's line is fitted where α is 30,000 to 200,000 per cm, and no gap is given where it ends well below the cells' lowest transitions. The index is at 633 nm, from ε∞ in a finite field, with that spectrum's dispersion.", "check_against_measurements": {"summary": "Against measurements on dense films and bulk glasses of oxides and oxynitrides, this method's mean error, and its root-mean-square error in a change, were: density 1% low and 5% (45 cases); Young's modulus 18% low and 21% (29 cases); index 1% high and 3% (34 cases); dielectric constant κ 3% low and 37% (76 cases); Tauc gap 13% low and 23% (31 cases, and 1 with no value). Over amorphous materials of all sorts, they were 1% high and 2% for 50 bond lengths, and 1% high and 13% for 53 coordination numbers. No formation energy or thermal conductivity was compared.", "properties": {"density": {"bar": "met", "least_change_taken_as_resolved": "12%"}, "Young's modulus": {"bar": "missed, with an error in a change of 21% (23% among films), against a bar of 11% and 64% for predicting no change", "least_change_taken_as_resolved": "26%"}, "refractive index": {"bar": "missed, with an error in a change of 4.1% among films, against a bar of 3.5% and 19% for predicting no change", "least_change_taken_as_resolved": "7%"}, "dielectric constant κ": {"bar": "missed, with an error in a change of 37% (45% among films), against a bar of 15% and 90% for predicting no change", "least_change_taken_as_resolved": "45%"}, "Tauc gap": {"bar": "missed, with an error in a change of 23%, against a bar of 9% and 39% for predicting no change", "least_change_taken_as_resolved": "26%"}, "mean bond length": {"bar": "missed, with an error in a change of 2.7% among films, against a bar of 2% and 22% for predicting no change", "least_change_taken_as_resolved": "4%"}, "mean coordination number": {"bar": "missed, with an error in a change of 13% (15% among films), against a bar of 10% and 69% for predicting no change", "least_change_taken_as_resolved": "17%"}}}, "atoms_in_the_cell": {"Al": 23, "La": 3, "O": 65, "Si": 13}, "density_g_per_cm3": 3.069, "youngs_modulus_gpa": 95.941, "mean_coordination": 4.487, "mean_bond_length_angstrom": 1.839, "formation_energy_ev_per_atom": -3.162, "static_dielectric_constant": 7.964, "refractive_index": 1.619, "tauc_gap_ev": 6.373, "bulk_modulus_gpa": 75.432, "shear_modulus_gpa": 37.244, "electronic_dielectric_constant": 2.589, "hse06_gap_between_levels_at_gamma_ev": 5.604, "failures": [], "structure_from_the_learned_potential": {"cubic_cell_side_angstrom": 10.959, "positions_angstrom": {"Al": [[0.301, 4.214, 8.379], [0.758, 8.267, 6.434], [8.978, 5.297, 10.12], [6.82, 4.97, 6.725], [6.646, 8.866, 0.461], [4.275, 3.975, 5.377], [0.42, 5.81, 0.184], [3.771, 10.398, 3.3], [2.283, 2.665, 7.022], [0.455, 7.664, 3.386], [1.167, 4.457, 4.216], [5.737, 9.695, 7.224], [9.917, 1.581, 8.92], [1.546, 9.915, 1.572], [9.079, 9.392, 6.452], [9.003, 4.116, 3.34], [6.938, 10.609, 4.467], [0.781, 10.585, 7.815], [10.359, 3.441, 6.044], [6.481, 5.34, 3.683], [0.494, 0.823, 0.104], [5.083, 8.049, 4.676], [4.751, 1.265, 5.166]], "La": [[10.312, 0.114, 3.997], [6.3, 2.465, 9.027], [3.376, 6.739, 2.285]], "O": [[5.626, 4.495, 2.428], [7.544, 7.615, 1.256], [6.122, 9.227, 5.476], [4.549, 2.758, 4.049], [8.163, 5.651, 2.933], [1.227, 9.923, 10.806], [5.759, 4.898, 5.336], [2.981, 5.081, 4.866], [4.109, 7.331, 5.907], [1.318, 3.227, 2.98], [1.989, 0.897, 7.146], [5.603, 1.84, 1.845], [5.282, 0.115, 3.872], [7.714, 9.55, 10.2], [9.303, 2.056, 5.414], [10.431, 10.495, 6.658], [0.342, 0.6, 9.205], [0.392, 8.774, 4.733], [3.872, 8.683, 3.566], [8.541, 9.928, 4.883], [3.527, 3.422, 1.627], [1.624, 4.909, 0.991], [7.779, 0.571, 3.08], [9.966, 1.944, 10.677], [6.069, 5.025, 8.271], [10.255, 2.838, 7.798], [9.223, 3.175, 1.919], [9.897, 7.787, 6.752], [3.729, 5.075, 7.165], [9.813, 7.728, 2.716], [1.875, 3.633, 8.364], [10.28, 4.37, 4.475], [1.603, 6.731, 6.565], [8.715, 6.287, 8.745], [8.047, 6.052, 6.224], [1.033, 7.267, 10.532], [3.986, 2.536, 6.382], [4.41, 3.538, 9.368], [9.583, 6.038, 0.712], [1.495, 2.192, 0.471], [6.02, 0.046, 8.599], [6.66, 1.234, 5.53], [4.44, 10.857, 6.559], [0.602, 8.904, 8.463], [8.371, 0.87, 8.752], [3.012, 8.655, 9.463], [6.233, 10.252, 1.415], [7.428, 3.287, 6.867], [2.886, 0.346, 4.684], [5.649, 6.866, 3.543], [0.131, 0.064, 1.787], [10.672, 4.806, 9.877], [2.057, 9.508, 6.659], [8.106, 3.785, 10.45], [5.127, 8.098, 10.958], [7.713, 9.564, 7.54], [1.236, 6.114, 3.508], [7.599, 1.462, 0.524], [1.574, 8.285, 2.163], [1.166, 3.287, 5.746], [4.042, 6.275, 9.497], [7.581, 3.534, 4.228], [2.954, 10.796, 1.896], [10.393, 5.132, 7.061], [5.283, 8.364, 8.248]], "Si": [[8.747, 6.869, 1.929], [9.271, 6.335, 7.226], [1.445, 8.629, 9.824], [4.846, 3.099, 2.45], [1.909, 3.343, 1.482], [6.789, 0.731, 1.787], [7.729, 2.473, 5.474], [3.041, 6.208, 6.157], [8.732, 2.627, 0.517], [4.472, 4.973, 8.663], [4.432, 7.885, 9.513], [2.862, 10.791, 6.217], [7.53, 10.445, 8.92]]}}, "structure_relaxed_by_dft": {"cubic_cell_side_angstrom": 10.973, "positions_angstrom": {"Al": [[0.305, 4.23, 8.384], [0.754, 8.272, 6.457], [8.995, 5.3, 10.141], [6.821, 4.988, 6.733], [6.673, 8.894, 0.457], [4.277, 3.981, 5.388], [0.434, 5.798, 0.19], [3.792, 10.418, 3.291], [2.284, 2.673, 7.023], [0.444, 7.666, 3.4], [1.168, 4.453, 4.221], [5.739, 9.735, 7.248], [9.942, 1.581, 8.911], [1.538, 9.916, 1.577], [9.082, 9.396, 6.478], [9.007, 4.109, 3.328], [6.941, 10.624, 4.488], [0.789, 10.599, 7.807], [10.37, 3.44, 6.041], [6.49, 5.353, 3.701], [0.483, 0.802, 0.088], [5.108, 8.076, 4.71], [4.752, 1.269, 5.162]], "La": [[10.28, 0.081, 3.99], [6.271, 2.471, 9.053], [3.401, 6.731, 2.391]], "O": [[5.512, 4.576, 2.48], [7.569, 7.635, 1.244], [6.115, 9.27, 5.509], [4.543, 2.763, 4.058], [8.154, 5.635, 2.91], [1.189, 9.925, 10.827], [5.764, 4.897, 5.342], [2.983, 5.087, 4.862], [4.089, 7.34, 5.889], [1.388, 3.248, 2.979], [1.98, 0.907, 7.129], [5.731, 1.92, 1.898], [5.299, 0.125, 3.862], [7.743, 9.59, 10.219], [9.303, 2.064, 5.418], [10.428, 10.505, 6.681], [0.346, 0.586, 9.201], [0.386, 8.769, 4.753], [3.903, 8.709, 3.588], [8.528, 9.915, 4.912], [3.559, 3.294, 1.557], [1.656, 4.893, 0.979], [7.814, 0.543, 3.098], [9.988, 1.939, 10.667], [6.065, 5.036, 8.276], [10.286, 2.842, 7.795], [9.245, 3.166, 1.911], [9.907, 7.801, 6.783], [3.742, 5.074, 7.153], [9.813, 7.709, 2.745], [1.883, 3.654, 8.359], [10.293, 4.349, 4.461], [1.598, 6.733, 6.593], [8.724, 6.288, 8.762], [8.051, 6.07, 6.23], [1.0, 7.264, 10.527], [3.985, 2.538, 6.386], [4.404, 3.563, 9.389], [9.606, 6.027, 0.726], [1.474, 2.174, 0.464], [6.028, 0.059, 8.624], [6.663, 1.245, 5.529], [4.446, 10.89, 6.578], [0.622, 8.91, 8.455], [8.384, 0.892, 8.754], [3.008, 8.679, 9.529], [6.235, 10.283, 1.411], [7.432, 3.308, 6.866], [2.923, 0.353, 4.682], [5.715, 6.908, 3.597], [0.123, 0.052, 1.791], [10.687, 4.808, 9.889], [2.052, 9.529, 6.651], [8.123, 3.781, 10.464], [5.177, 8.116, 10.936], [7.712, 9.593, 7.557], [1.22, 6.116, 3.536], [7.654, 1.423, 0.527], [1.569, 8.29, 2.183], [1.169, 3.298, 5.746], [4.03, 6.304, 9.476], [7.575, 3.538, 4.212], [2.957, 10.788, 1.889], [10.395, 5.137, 7.064], [5.252, 8.394, 8.233]], "Si": [[8.753, 6.864, 1.929], [9.276, 6.344, 7.238], [1.429, 8.634, 9.841], [4.846, 3.113, 2.463], [1.937, 3.321, 1.46], [6.831, 0.733, 1.8], [7.728, 2.489, 5.476], [3.031, 6.209, 6.161], [8.759, 2.617, 0.502], [4.468, 4.992, 8.663], [4.433, 7.91, 9.518], [2.869, 10.811, 6.218], [7.548, 10.482, 8.936]]}}, "run_times": ["melt and quench on the learned potential PET-MAD-S 1.6 (with VASP's single points, to correct its pressure), 6 runs (96 to 104 atoms): 5,811 to 6,595 s each on 4 vCPUs (AMD EPYC).", "r²SCAN+rVV10 relaxation in VASP, 6 runs (96 to 104 atoms): 240 to 811 s each on 16 vCPUs (AMD EPYC, Intel Xeon).", "r²SCAN response to a field in VASP, 4 runs (96 to 104 atoms): 890 to 1,945 s each on 16 vCPUs (AMD EPYC, Intel Xeon).", "r²SCAN+rVV10 force constants in VASP, 4 runs (96 to 104 atoms): 564 to 722 s each on 16 vCPUs (AMD EPYC).", "r²SCAN+rVV10 elastic constants in VASP, 6 runs (96 to 104 atoms): 744 to 1,269 s each on 16 vCPUs (AMD EPYC).", "HSE06 levels in VASP, 4 runs (96 to 104 atoms): 158 to 238 s each on 16 vCPUs (AMD EPYC).", "r²SCAN optical spectrum in VASP, 4 runs (96 to 104 atoms): 494 to 824 s each on 16 vCPUs (AMD EPYC, Intel Xeon)."]}